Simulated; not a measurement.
{"formula": "K2BaRhO4", "space_group": "I-4m2", "property": "electric field gradients and quadrupole couplings", "method": {"name": "r²SCAN", "program": "dft", "known_error": "In our tests on 74 crystals, none a known magnet or with a U, 83 quadrupole couplings lay typically 10% from the measured ones, but small ones can be far off, and in four salts with nearly degenerate d orbitals Fe's Mössbauer splittings were mostly 1.6 to 3 times too large."}, "notes": ["The gradients are for atoms at rest. Vzz is the tensor's principal value of largest size. A coupling is the size of eQVzz/h, for the isotope's tabulated quadrupole moment Q (Stone, IAEA, INDC(NDS)-0833, 2021). A site's number counts its element's sites in the structure's order.", "The gradients are those of the magnetic state, whose order, uneven filling of the orbitals or slight distortion can give a site a gradient or an asymmetry that the structure's symmetry forbids. Where it makes a site's atoms differ, the largest is given. An NQR line leaves out the hyperfine field of that order, which would split it.", "The remaining notes are on the crystal's structure and ground state.", "r²SCAN can choose the wrong magnetic order, or give one to a crystal that really has none."], "caution": "The crystal's structure or ground state is in some doubt; see the notes after the results.", "values": {"sites": {"K1": {"Vzz_1e21_V_per_m2": 0.74, "asymmetry": 0.0, "Vzz_axis": "along c", "isotope": "39K", "quadrupole_coupling_size_MHz": 1.08, "highest_NQR_line_MHz": 0.538}, "K2": {"Vzz_1e21_V_per_m2": 5.7, "asymmetry": 0.0, "Vzz_axis": "along c", "isotope": "39K", "quadrupole_coupling_size_MHz": 8.31, "highest_NQR_line_MHz": 4.16}, "Ba": {"Vzz_1e21_V_per_m2": -1.67, "asymmetry": 0.0, "isotope": "137Ba", "quadrupole_coupling_size_MHz": 9.54, "highest_NQR_line_MHz": 4.77}, "Rh": {"Vzz_1e21_V_per_m2": 13.0, "asymmetry": 0.0}, "O": {"Vzz_1e21_V_per_m2": -6.23, "asymmetry": 0.14, "isotope": "17O", "quadrupole_coupling_size_MHz": 3.86, "highest_NQR_line_MHz": 1.15}}}, "structure": {"cell": {"a": 6.308, "c": 6.986}, "sites": [["K", "2a", 0, 0, 0], ["K", "2c", 0, 0.5, 0.25], ["Ba", "2b", 0, 0, 0.5], ["Rh", "2d", 0, 0.5, 0.75], ["O", "8h", 0.2871, 0.7871, 0.25]], "relaxed_in": "r²SCAN", "starting_structure": "a calculated one from the Alexandria database"}, "ground_state": {"method": "r²SCAN", "program": "dft", "energy_above_hull_meV_per_atom": 7, "magnetic_order": "antiferromagnetic"}, "notes_on_the_results": {"notes": ["The remaining notes are on the crystal's structure and ground state.", "Without a U, the gap in r²SCAN of a compound with moments on an open d shell can be several times too narrow.", "The ground state leaves out spin–orbit coupling, which is strong on Rh, and can change or remove the moments, and with them the order and any gap."]}, "run_times": {"this_property": ["r²SCAN single point with electric field gradients (16 atoms, 144 k-points, spin-polarised): 40 s on 4 vCPUs (Intel Xeon)."]}}